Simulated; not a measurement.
{"series": "Knocking O, kicked with any ligands of its own, off bare TiN(100), along the normal, after a modification (4 in the cell, or 5.6 per nm²)", "what_changes": "the modifier, and with it the site", "about": "These values are gathered from the members' own records, and the series may have further members that aren't given here. A pair of members is compared in the methods that have both. The methods disagree on it if two put it in opposite orders, each by more than any stated margin, and it's otherwise too close to tell if one is within that margin. Signs are counted likewise. A percentage is null where the mean size is within the margin. Agreement between methods doesn't show that they're right.", "quantities": [{"quantity": "the least kick that takes it off, in eV", "methods_and_checks": ["Molecular dynamics in r²SCAN in VASP, on few k-points, with each threshold found to within 3%. Where surfaces are compared, each has one site, chosen for its few bonds to the host, and beside a foreign atom if any is. It needn't be the easiest site. A group's atoms all get the same velocity, and the threshold for a recoil of just one of them could be quite different. A sample was searched again in other functionals. Three thresholds in r²SCAN were checked against electron-beam damage. A threshold's largest part is the energy to free an atom, which was checked by 24 elements' cohesive energies, without zero-point or spin–orbit terms. In r²SCAN those are a mean of 0.36 eV (6%) off, and the differences between elements 0.51 eV (25%), of which 94% have the right sign. The three thresholds meet the marks that were set beforehand, and those differences miss theirs, of 20%. Neither check has a surface of this sort, so it's unchecked."], "members": [{"member": "N replaced by 2 O: O from atom 62, with 2 bonds to Ti", "note": "After a weaker kick it comes back while moving fast sideways, and might then bounce off.", "r²SCAN": 11.5}, {"member": "N replaced by O: O from atom 45, with 5 bonds to Ti", "r²SCAN": 9.09}, {"member": "added O: O from atom 40, with 2 bonds to Ti", "r²SCAN": 9.62}]}, {"quantity": "the frozen removal energy, in eV", "methods_and_checks": ["In VASP, on few k-points. The energy to take the kicked atoms far away with every atom frozen, theirs and the slab's, as single points on the r²SCAN structure. The slab and the free atoms are each neutral, and each the lowest that a few starting spins led to. The other methods start from r²SCAN's electronic states, and only rVV10 has long-range dispersion. Nothing relaxes, so it's more than a desorption energy. It can't be measured."], "members": [{"member": "N replaced by 2 O: O from atom 62, with 2 bonds to Ti", "r²SCAN": 8.31, "r²SCAN+rVV10": 8.38, "PBEsol": 8.67, "RPBE": 7.77}, {"member": "N replaced by O: O from atom 45, with 5 bonds to Ti", "r²SCAN": 8.21, "r²SCAN+rVV10": 8.33, "PBEsol": 8.56, "RPBE": 7.51}, {"member": "added O: O from atom 40, with 2 bonds to Ti", "r²SCAN": 8.62, "r²SCAN+rVV10": 8.69, "PBEsol": 9.07, "RPBE": 8.14}], "agreement": {"margin": 0.1, "all methods": {"on_each_member's_sign": {"agree": 3, "disagree": 0}, "on_each_pair's_order": {"agree": 2, "disagree": 0, "too_close_to_tell": 1}}, "r²SCAN+rVV10 against r²SCAN": {"on_each_member's_sign": {"agree": 3, "disagree": 0}, "on_each_pair's_order": {"agree": 2, "disagree": 0, "too_close_to_tell": 1}, "mean_difference": 0.0867, "mean_absolute_difference_as_percent_of_the_mean_size": 1.0, "mean_absolute_difference_in_changes_between_members_as_percent_of_their_mean_size": 12.2}, "PBEsol against r²SCAN": {"on_each_member's_sign": {"agree": 3, "disagree": 0}, "on_each_pair's_order": {"agree": 2, "disagree": 0, "too_close_to_tell": 1}, "mean_difference": 0.387, "mean_absolute_difference_as_percent_of_the_mean_size": 4.6, "mean_absolute_difference_in_changes_between_members_as_percent_of_their_mean_size": 24.4}, "RPBE against r²SCAN": {"on_each_member's_sign": {"agree": 3, "disagree": 0}, "on_each_pair's_order": {"agree": 2, "disagree": 0, "too_close_to_tell": 1}, "mean_difference": -0.573, "mean_absolute_difference_as_percent_of_the_mean_size": 6.8, "mean_absolute_difference_in_changes_between_members_as_percent_of_their_mean_size": 53.7}}}]}